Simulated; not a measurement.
{"formula": "TmAuGe", "space_group": "P6_3mc", "property": "optical response and colour of a metal", "method": {"name": "r²SCAN", "program": "our DFT code", "known_error": "In our tests on 21 metals, its reflectance near 633 nm missed the measured one by 4 percentage points in the median, but by 19 to 28 in copper, TiN and AuAl₂, and in an earlier test by 38 in VN."}, "notes": ["The spectrum is that of independent particles, without local fields or spin–orbit coupling. The free electrons' damping isn't calculated, but taken as 0.1 eV. The transitions between bands are smeared by 0.1 eV, and their lifetimes, which would smooth peaks and dips, are left out.", "A reflectance is a flat surface's at normal incidence, and the colour is that of its mirror reflection in daylight. They and ε are means over polarisations. The film is free-standing and has that mean ε, and the sunlight is AM1.5G. The sphere is far smaller than the wavelength, and a value for a range is a mean over photon energy.", "r²SCAN puts the filled d bands of Au too high, so any transitions from them begin too low, in a true metal by some tenths of an eV. The 4f electrons of Tm are held in the core, so every transition from or to them is missing.", "The remaining notes are on the crystal's structure and ground state.", "Tm is calculated as trivalent, with its 4f electrons held in the core, so their moment and levels are left out. Its PAW file is pslibrary's, regenerated with an added f projector that was set by agreement with VASP.", "The ground state's values with spin–orbit coupling are our DFT code's without it, plus the changes that VASP finds in r²SCAN, since our DFT code can't add it with our PAW files that hold 4f electrons in the core."], "caution": "Some of these results are doubtful; see the notes after them.", "structure": {"cell": {"a": 4.401, "c": 7.199}, "sites": [["Tm", "2a", 0, 0, 0], ["Au", "2b", "1/3", "2/3", 0.2031], ["Ge", "2b", "1/3", "2/3", 0.7941]], "relaxed_in": "r²SCAN", "starting_structure": "a calculated one from the Materials Project"}, "values": {"unscreened_plasma_energy_of_free_electrons_eV": null, "polarisation_of_plasmon_and_onset": "none, as they are those of the mean ε", "lowest_plasmon_eV": null, "interband_onset_eV": null, "reflectance_percent": {"450 nm": 61, "550 nm": 57, "633 nm": 53, "650 nm": 52}, "permittivity_at_633_nm": {"ε1": 23, "ε2": 24}, "interband_ε2": {"0.5 eV": 13, "0.75 eV": 16, "1 eV": 12, "1.25 eV": 12, "1.5 eV": 15, "2 eV": 26, "3 eV": 15, "5 eV": 9.9}, "colour_CIELAB": {"L*": 80, "a*": -2, "b*": -4, "C*": 4}, "sunlight_absorbed_by_an_opaque_piece_percent": 49, "daylight_through_a_10_nm_film_percent": 13, "width_of_hyperbolic_range_eV": 0.0, "absorption_of_a_small_sphere_in_water_um2_per_um3": {"400 to 700 nm": 8.8, "700 to 1350 nm": 2.3}, "mean_interband_ε2_from_800_to_2500_nm": 14}, "ground_state": {"method": "r²SCAN", "program": "our DFT code", "energy_above_hull_meV_per_atom": 0, "magnetic_order_without_4f_moments": "none"}, "notes_on_the_results": {"notes": ["In this method it is a semimetal, whose few free carriers depend on how the Fermi level is smeared. Their plasma energy comes out about 1.2 eV (1.4 across c and 0.9 along c), which is too rough to count as a value, and the plasmon gets none either.", "Up to 8 eV, the mean ε₂ of the transitions between bands has local peaks of 17 at 0.7 eV and 35 at 2.4 eV. It is already over 1 at 0.3 eV, the lowest energy that is looked at, so no onset is given.", "At 633 nm, depending on the polarisation, it reflects 52% across c and 55% along c, a contrast of 3 points.", "The absorption of a small sphere of it in water has no strong, clear peak between 0.5 and 5 eV, but rises to 52 μm² per μm³ by 5 eV. The sphere's plasmon needs ε₁ near −3.5 and a small ε₂.", "From 5.91 eV to 7.16 eV, ε₁ is negative for one polarisation and positive for another, and that is the widest of several such stretches. But to count as hyperbolic it has to be larger in size than ε₂ in both, and no such range is 0.05 eV wide. Within that stretch it comes nearest at 6.84 eV, where ε is −2.1 + 5.6i across c and 1.1 + 5.3i along c.", "The remaining notes are on the crystal's structure and ground state.", "Learned potentials relaxed some other structures of this formula and put them higher, and DFT didn't calculate them, so one may still be lower."]}, "run_times": {"this_property": ["Our DFT code, r²SCAN single point with independent-particle optics (6 atoms, 600 k-points, 46 empty bands): 20 min on 4 vCPUs (AMD EPYC)."]}}